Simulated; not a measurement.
{"formula": "CuGa2O4", "space_group": "I4_1/amd", "property": "altermagnetism and spin splitting", "method": {"name": "r²SCAN+U (U = 3 eV on Cu)", "program": "dft", "known_error": "Its classing of a given order agreed with a second analysis for all 137 antiferromagnets in our tests, so it is as sure as the calculated order and structure."}, "notes": ["These values belong to the calculated collinear order, which may well not be the real one, and another order would have others.", "In the calculated order, spins are opposed in half of the Cu–Cu pairs at 3.60 Å. The real crystal's pattern can be another.", "The remaining notes are on the crystal's structure and ground state.", "In our tests on ten oxides and oxychlorides of divalent Cu, the gap in r²SCAN with a U missed measured ones by 0.4 eV on average, and was from 1.0 too narrow to 0.4 too wide.", "r²SCAN+U can choose the wrong magnetic order, or give one to a crystal that really has none.", "With a U, an order of the d orbitals can distort a crystal far more than it really does."], "caution": "The crystal's structure or ground state is in some doubt; see the notes after the results.", "structure": {"origin_choice": 2, "cell": {"a": 6.036, "c": 7.85}, "sites": [["Cu", "4a", 0, 0.75, 0.125], ["Ga", "8d", 0, 0, 0.5], ["O", "16h", 0, 0.0335, 0.2494]], "relaxed_in": "r²SCAN+U (U = 3 eV on Cu)", "starting_structure": "a calculated one from the Alexandria database"}, "values": {"is_altermagnet": false, "largest_spin_moment_within_a_sphere_μB": 0.74}, "ground_state": {"method": "r²SCAN+U", "program": "dft", "energy_above_hull_meV_per_atom": 51, "magnetic_order": "antiferromagnetic"}, "notes_on_the_results": {"notes": ["It isn't an altermagnet, since a translation takes one spin's atoms to the other's, which makes the two spins' bands the same at every k-point. None of the orders that were searched is one.", "The remaining notes are on the crystal's structure and ground state.", "The crystal's relaxation began in space group Fd-3m with 14 atoms in the primitive cell, and didn't keep that symmetry.", "Another structure of this formula, one from the Materials Project in space group Imma, lies 35 meV per atom below the crystal."]}}